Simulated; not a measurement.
{"material": "amorphous SiO₂/largely crystalline HfO₂ with an oxide layer of 75% Eu and 25% Ga", "family": "dipole layers between amorphous silica and largely crystalline hafnia", "design": {"dopant": "Ga", "codopant": "Eu", "share": 75}, "added_cations_1e14_per_cm2": {"Eu": 5.44, "Ga": 1.81}, "method": "Learned potentials made this structure. NEP89 quenched the two films, and PET-MAD relaxed them, and then, with every mass set to 25 u, melted the middle of the stack at 5000 K, held it at 3200 K for 4.5 ps, cooled it to 1400 K in 9 ps and then to 100 K, and relaxed it. r²SCAN in VASP at 420 eV (PAW, Γ point, dipole correction) then relaxed it for up to 12 steps, towards 0.12 eV/Å. Atoms tagged 0 stayed where the potentials put them, and those tagged 2 moved as one body. A threshold shift is the vacuum step of a blank, which is the same stack with a layer of HfO₂, less this stack's. The learned potential is poor for open 4f shells, so it melted Y in place of Eu, and only the DFT relaxation tells the two apart. There Eu is trivalent, with its 4f electrons held in the core, so their levels are left out of the gap. Our DFT code has no PAW file of Eu, Gd or Yb with 4f in the core, so VASP calculated these cells. The undoped ones are our DFT code's.", "check_against_measurements": "This method missed its check: for six elements, differences between mean shifts were 0.32 V off, where 0.25 was allowed and predicting no change gives 0.44. That supports a large change's direction, and not its size. The other quantities are unchecked. No measured shift was compared for Eu. No measured shift was compared for Ga.", "limits": "There is no silicon channel, gate metal or fixed charge, and the layer was put at the interface by hand. The potentials have no explicit long-range electrostatics. PET-MAD's energies favour large dipoles more than r²SCAN's do, so it probably exaggerates differences between layers. The slab's free faces can set its gap. The melt's height is fixed by an assumed volume for each oxide, which the added thickness mostly repeats.", "note": "This is one small glass. Its step scatters from glass to glass by 0.6 to 1.2 V, depending on the layer, so only the mean of many is a prediction. A state's shares are of its weight inside VASP's PAW spheres, and another division would give other shares.", "zero_of_the_shifts": "The blank only adds HfO₂ to HfO₂, which should shift nothing, yet its vacuum step lies 0.26 ± 0.05 V from that of the stack with no layer, for an unknown cause. So the zero of these shifts is unsure by about that much, and those from the blank were mostly more negative than the measured ones.", "threshold_shift_of_all_cells_V": {"mean": -0.338, "standard_error": 0.074, "cells": 128, "mean_from_the_stack_with_no_layer": -0.073}, "r2SCAN": {"vacuum_step_hafnia_less_silica_eV": -1.445, "slab_gap_eV": 3.783, "highest_filled_state_shares": {"Si": 0.0, "O": 0.94, "Hf": 0.05, "Eu": 0.0, "Ga": 0.0}, "lowest_empty_state_shares": {"Si": 0.01, "O": 0.3, "Hf": 0.28, "Eu": 0.08, "Ga": 0.33}, "threshold_shift_V": 0.593, "largest_force_left_eV_per_angstrom": 0.503, "dopants": {"Eu": {"effective_coordination_number": 5.42, "oxygen_bond_angstrom": 2.312, "share_of_its_oxygens_on_Si": 0.17, "share_of_its_oxygens_on_Hf": 0.86}, "Ga": {"effective_coordination_number": 4.36, "oxygen_bond_angstrom": 1.923, "share_of_its_oxygens_on_Si": 0.44, "share_of_its_oxygens_on_Hf": 0.67}}, "Si_O_Si_bridges": 42, "oxygens_on_one_Si": 12, "O_O_bonds": 0}, "structure_from_the_learned_potentials": {"cell_angstrom": [10.5, 10.5, 29.0], "elements": "Si O Si O O O O O O Si O O O O Si Si O Si O Si O O O O Si O Si Si O O Si O O Si Si Si O O O Si O Si O O O Si Si Si Si O O O O O O O O O O O Si Si O O Si O O Si O O O O O O O Hf Hf O O Hf O O O Hf O O Hf O Hf O O Hf O Hf O O Hf Hf O O Hf O O Hf O O O O Hf Hf Hf O O O O O Hf O Hf O O O O O O O O Hf Hf O O O Hf Hf Hf O O O O O O Hf Hf O O O Eu O O Ga O O O O Ga Eu Eu Eu O O O Eu O Eu", "tags": "00010100001101010001111001111001111101100101001000011001000111011110001111212111112121212121211111221211212122221112212222211211122122121222122211111111111111111111", "positions_angstrom": [[9.522, 5.212, 6.376], [1.116, 10.161, 7.586], [8.882, 2.516, 6.369], [8.755, 0.933, 11.277], [2.77, 6.05, 5.543], [8.618, 3.808, 13.022], [8.828, 3.955, 5.592], [6.67, 3.954, 8.942], [2.35, 8.626, 5.661], [1.227, 9.735, 5.996], [6.499, 10.073, 11.048], [6.9, 7.608, 11.943], [7.623, 1.512, 6.102], [2.609, 8.582, 11.365], [9.323, 7.994, 6.315], [3.401, 4.447, 9.105], [2.025, 3.406, 5.281], [4.542, 7.228, 8.826], [2.175, 1.933, 7.331], [2.723, 1.686, 13.017], [3.802, 2.463, 13.924], [0.906, 1.973, 9.54], [2.452, 2.669, 11.762], [5.944, 7.46, 8.007], [6.15, 8.318, 6.627], [3.297, 0.402, 12.21], [6.525, 8.508, 10.66], [8.914, 9.044, 8.743], [2.632, 0.132, 9.566], [8.635, 5.38, 7.743], [1.447, 2.0, 5.874], [4.802, 6.074, 20.168], [1.487, 1.421, 14.023], [5.163, 9.907, 15.103], [9.306, 4.461, 11.735], [1.363, 3.086, 10.663], [1.71, 0.561, 5.153], [4.286, 3.138, 9.479], [6.74, 9.527, 15.15], [3.375, 7.465, 6.111], [9.518, 6.581, 5.533], [4.749, 2.636, 15.19], [7.717, 8.217, 6.208], [4.245, 5.777, 9.468], [3.365, 7.484, 7.737], [2.111, 4.739, 6.257], [9.841, 10.227, 11.267], [8.258, 4.146, 8.718], [6.875, 0.624, 7.268], [3.033, 4.495, 7.552], [9.944, 7.774, 7.821], [5.343, 1.076, 15.454], [0.203, 3.564, 11.716], [5.924, 9.937, 6.72], [8.842, 2.826, 7.966], [6.396, 2.139, 10.825], [4.935, 7.755, 5.656], [0.576, 4.932, 6.755], [10.242, 9.147, 5.627], [7.778, 8.278, 9.598], [7.141, 0.94, 11.638], [5.827, 2.655, 9.405], [5.98, 1.523, 8.26], [5.02, 8.149, 10.105], [2.367, 10.146, 11.104], [8.821, 4.353, 10.204], [6.947, 1.085, 13.22], [1.67, 0.915, 8.484], [10.326, 1.927, 5.997], [8.086, 10.448, 8.113], [1.994, 4.364, 9.901], [10.0, 9.636, 9.761], [4.629, 8.571, 19.356], [10.024, 5.908, 17.974], [1.445, 4.576, 23.842], [1.212, 5.06, 17.312], [8.451, 6.02, 22.312], [7.029, 8.833, 18.182], [6.699, 0.939, 18.084], [10.289, 7.156, 19.686], [6.97, 5.488, 17.409], [1.491, 1.036, 20.157], [6.694, 2.185, 21.836], [8.539, 4.19, 17.129], [1.439, 2.132, 23.78], [8.508, 6.369, 20.193], [3.194, 3.428, 23.418], [1.424, 6.047, 20.225], [6.695, 3.435, 23.423], [1.601, 3.554, 18.644], [4.948, 9.826, 23.839], [3.138, 7.208, 19.741], [10.192, 7.428, 21.821], [2.781, 7.525, 15.992], [8.384, 3.325, 18.87], [10.355, 3.952, 16.201], [1.348, 10.101, 18.503], [8.596, 7.417, 13.0], [6.698, 10.155, 22.026], [8.451, 9.832, 23.837], [8.535, 10.375, 18.338], [3.198, 4.899, 22.027], [9.499, 7.974, 14.767], [6.704, 2.245, 19.666], [10.195, 10.154, 22.015], [7.956, 2.7, 16.007], [3.193, 2.178, 21.831], [4.085, 6.631, 13.463], [4.949, 0.769, 22.317], [10.198, 8.681, 23.405], [1.446, 0.766, 22.304], [10.187, 2.182, 21.825], [1.496, 9.036, 16.764], [2.067, 8.423, 14.31], [5.08, 0.989, 20.086], [8.447, 2.14, 23.788], [4.949, 6.017, 22.315], [4.56, 9.385, 13.77], [3.2, 8.68, 23.409], [6.709, 7.433, 21.83], [3.202, 7.426, 21.826], [3.2, 10.151, 22.018], [4.942, 4.578, 23.847], [9.486, 0.961, 14.268], [8.398, 0.991, 20.142], [1.448, 7.384, 23.774], [1.606, 8.583, 19.738], [7.718, 0.927, 15.058], [5.489, 5.779, 14.447], [8.458, 7.389, 23.787], [6.698, 4.905, 22.033], [4.665, 6.126, 16.233], [8.446, 0.773, 22.31], [1.448, 6.012, 22.308], [5.053, 10.135, 18.288], [4.941, 2.135, 23.792], [3.208, 0.479, 18.199], [4.954, 7.385, 23.785], [8.448, 4.583, 23.844], [10.197, 4.899, 22.023], [5.336, 3.574, 18.955], [6.704, 8.682, 23.415], [10.194, 3.429, 23.414], [1.449, 9.826, 23.829], [1.801, 5.89, 15.615], [10.32, 0.907, 18.114], [3.279, 2.336, 19.468], [2.592, 6.586, 17.907], [8.81, 10.098, 16.37], [5.237, 4.613, 17.354], [4.186, 3.213, 16.615], [9.744, 8.87, 18.826], [0.867, 0.137, 11.611], [9.43, 9.114, 12.363], [3.355, 8.241, 12.973], [0.344, 9.733, 14.793], [6.567, 7.138, 19.558], [10.359, 2.466, 19.64], [7.242, 6.664, 14.501], [5.76, 3.832, 14.742], [4.484, 9.237, 16.446], [7.902, 7.986, 16.178], [9.58, 6.019, 12.085], [10.276, 2.915, 14.14]]}, "structure_after_r2SCAN": {"cell_angstrom": [10.5, 10.5, 29.0], "elements": "Si O Si O O O O O O Si O O O O Si Si O Si O Si O O O O Si O Si Si O O Si O O Si Si Si O O O Si O Si O O O Si Si Si Si O O O O O O O O O O O Si Si O O Si O O Si O O O O O O O Hf Hf O O Hf O O O Hf O O Hf O Hf O O Hf O Hf O O Hf Hf O O Hf O O Hf O O O O Hf Hf Hf O O O O O Hf O Hf O O O O O O O O Hf Hf O O O Hf Hf Hf O O O O O O Hf Hf O O O Eu O O Ga O O O O Ga Eu Eu Eu O O O Eu O Eu", "tags": "00010100001101010001111001111001111101100101001000011001000111011110001111212111112121212121211111221211212122221112212222211211122122121222122211111111111111111111", "positions_angstrom": [[9.522, 5.212, 6.376], [1.116, 10.161, 7.586], [8.882, 2.516, 6.369], [8.8, 0.872, 11.353], [2.77, 6.05, 5.543], [8.593, 3.823, 12.959], [8.828, 3.955, 5.592], [6.67, 3.954, 8.942], [2.35, 8.626, 5.661], [1.227, 9.735, 5.996], [6.54, 10.04, 11.096], [6.921, 7.508, 11.837], [7.623, 1.512, 6.102], [2.638, 8.491, 11.253], [9.323, 7.994, 6.315], [3.412, 4.437, 9.105], [2.025, 3.406, 5.281], [4.542, 7.228, 8.826], [2.175, 1.933, 7.331], [2.843, 1.597, 12.965], [4.025, 2.372, 13.797], [0.916, 1.941, 9.552], [2.488, 2.64, 11.78], [5.944, 7.46, 8.007], [6.15, 8.318, 6.627], [3.395, 0.355, 12.086], [6.538, 8.495, 10.632], [8.923, 9.052, 8.725], [2.656, 0.117, 9.528], [8.635, 5.38, 7.743], [1.447, 2.0, 5.874], [5.13, 5.487, 19.884], [1.678, 1.262, 14.023], [5.23, 9.577, 14.954], [9.36, 4.4, 11.685], [1.405, 3.041, 10.666], [1.71, 0.561, 5.153], [4.306, 3.137, 9.494], [6.832, 9.295, 14.933], [3.375, 7.465, 6.111], [9.518, 6.581, 5.533], [4.667, 2.273, 15.278], [7.717, 8.217, 6.208], [4.243, 5.778, 9.475], [3.365, 7.484, 7.737], [2.111, 4.739, 6.257], [9.882, 10.156, 11.281], [8.258, 4.146, 8.718], [6.875, 0.624, 7.268], [3.033, 4.495, 7.552], [9.944, 7.774, 7.821], [5.211, 0.71, 15.486], [0.205, 3.445, 11.69], [5.924, 9.937, 6.72], [8.842, 2.826, 7.966], [6.441, 2.108, 10.834], [4.935, 7.755, 5.656], [0.576, 4.932, 6.755], [10.242, 9.147, 5.627], [7.774, 8.287, 9.555], [7.174, 0.91, 11.684], [5.848, 2.642, 9.418], [5.98, 1.523, 8.26], [5.018, 8.173, 10.089], [2.42, 10.07, 11.05], [8.846, 4.272, 10.181], [6.995, 1.059, 13.279], [1.67, 0.915, 8.484], [10.326, 1.927, 5.997], [8.086, 10.448, 8.113], [2.015, 4.337, 9.919], [10.005, 9.648, 9.743], [4.828, 8.068, 19.12], [10.509, 5.265, 17.77], [1.816, 3.948, 23.566], [1.727, 4.43, 17.01], [8.821, 5.393, 22.035], [7.154, 8.414, 17.981], [7.092, 0.456, 17.735], [10.638, 6.522, 19.422], [7.375, 5.191, 17.204], [1.888, 0.438, 19.913], [7.064, 1.557, 21.56], [8.962, 3.874, 17.036], [1.81, 1.504, 23.503], [8.892, 5.647, 19.957], [3.565, 2.8, 23.142], [1.814, 5.456, 19.984], [7.066, 2.807, 23.146], [1.906, 3.015, 18.474], [5.319, 9.199, 23.562], [3.464, 6.629, 19.469], [10.563, 6.8, 21.544], [3.043, 7.042, 15.702], [8.716, 2.812, 18.646], [10.722, 3.442, 16.06], [1.827, 9.574, 18.274], [8.644, 7.24, 12.823], [7.069, 9.527, 21.749], [8.822, 9.205, 23.56], [8.856, 9.754, 18.126], [3.569, 4.271, 21.75], [9.557, 7.535, 14.606], [7.103, 1.679, 19.356], [10.566, 9.526, 21.738], [8.349, 2.442, 15.8], [3.564, 1.55, 21.554], [4.247, 6.396, 13.448], [5.319, 0.142, 22.04], [10.569, 8.054, 23.128], [1.817, 0.138, 22.027], [10.558, 1.554, 21.548], [1.776, 8.498, 16.572], [2.16, 7.992, 14.104], [5.491, 0.407, 19.788], [8.817, 1.512, 23.512], [5.319, 5.39, 22.039], [4.573, 9.214, 13.587], [3.571, 8.052, 23.132], [7.079, 6.805, 21.553], [3.573, 6.798, 21.55], [3.571, 9.523, 21.742], [5.313, 3.951, 23.57], [9.561, 0.584, 14.122], [8.724, 0.392, 19.868], [1.819, 6.757, 23.498], [1.833, 7.97, 19.422], [7.876, 0.638, 15.046], [5.618, 5.285, 14.191], [8.829, 6.761, 23.51], [7.068, 4.278, 21.756], [5.013, 5.754, 15.996], [8.817, 0.146, 22.034], [1.818, 5.385, 22.031], [5.405, 9.596, 18.077], [5.312, 1.508, 23.516], [3.573, 0.024, 17.899], [5.324, 6.758, 23.508], [8.818, 3.955, 23.567], [10.568, 4.272, 21.746], [5.825, 2.989, 18.492], [7.074, 8.055, 23.138], [10.565, 2.801, 23.138], [1.82, 9.199, 23.553], [2.145, 5.369, 15.309], [10.688, 0.177, 17.903], [3.673, 1.904, 19.164], [2.922, 6.063, 17.618], [8.98, 9.647, 16.16], [5.604, 4.165, 17.008], [3.895, 2.945, 16.573], [9.692, 8.04, 18.569], [0.923, 0.041, 11.61], [9.484, 8.964, 12.3], [3.464, 7.973, 12.792], [0.44, 9.32, 14.699], [6.96, 6.546, 19.271], [10.713, 1.904, 19.372], [7.239, 6.294, 14.181], [5.911, 3.398, 15.179], [4.702, 8.681, 16.239], [7.855, 7.526, 15.964], [9.727, 5.956, 11.897], [10.272, 2.619, 14.016]]}, "run_times": ["melt and quench of 2 cells with the learned potential PET-MAD, 64 runs (164 atoms): 2,820 to 4,438 s each on 4 vCPUs (AMD EPYC, Intel Xeon).", "r²SCAN relaxation in VASP, 128 runs (164 atoms): 998 to 4,667 s each on 16 vCPUs (AMD EPYC, Intel Xeon).", "HSE06 single point in VASP, 4 runs (164 atoms): 1,735 to 1,908 s each on 16 vCPUs (AMD EPYC, Intel Xeon)."]}